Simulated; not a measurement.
{"formula": "AgCrF6", "space_group": "P-1", "property": "electric field gradients and quadrupole couplings", "method": {"name": "r²SCAN+U (U = 1 eV on Cr)", "program": "dft", "known_error": "In our tests on 74 crystals, none a known magnet or with a U, 83 quadrupole couplings lay typically 10% from the measured ones, but small ones can be far off, and in four salts with nearly degenerate d orbitals Fe's Mössbauer splittings were mostly 1.6 to 3 times too large."}, "notes": ["The gradients are for atoms at rest. Vzz is the tensor's principal value of largest size. A coupling is the size of eQVzz/h, for the isotope's tabulated quadrupole moment Q (Stone, IAEA, INDC(NDS)-0833, 2021). A site's number counts its element's sites in the structure's order.", "The gradients are those of the magnetic state, whose order, uneven filling of the orbitals or slight distortion can give a site a gradient or an asymmetry that the structure's symmetry forbids. Where it makes a site's atoms differ, the largest is given. An NQR line leaves out the hyperfine field of that order, which would split it.", "The remaining notes are on the crystal's structure and ground state.", "r²SCAN+U can choose the wrong magnetic order, or give one to a crystal that really has none.", "With a U, an order of the d orbitals can distort a crystal far more than it really does."], "caution": "Some of these results are doubtful; see the notes after them.", "structure": {"cell": {"a": 4.902, "b": 5.03, "c": 5.399, "alpha": 113.91, "beta": 91.47, "gamma": 118.26}, "sites": [["Ag", "1a", 0, 0, 0], ["Cr", "1f", 0.5, 0, 0.5], ["F", "2i", 0.1423, 0.5944, 0.287], ["F", "2i", 0.2708, 0.1432, 0.7192], ["F", "2i", 0.4288, 0.1643, 0.2654]], "relaxed_in": "r²SCAN+U (U = 1 eV on Cr)", "starting_structure": "a guess, made by putting other elements into a structure that a learned potential had relaxed, and scaling its cell"}, "values": {"sites": {"Ag": {"Vzz_1e21_V_per_m2": -18.4, "asymmetry": 0.35}, "Cr": {"Vzz_1e21_V_per_m2": -7.8, "asymmetry": 0.85, "Vzz_axis": "towards a neighbouring F", "isotope": "53Cr", "quadrupole_coupling_size_MHz": 28.3, "highest_NQR_line_MHz": 15.7}, "F1": {"Vzz_1e21_V_per_m2": 9.47, "asymmetry": 0.91}, "F2": {"Vzz_1e21_V_per_m2": 12.2, "asymmetry": 0.31}, "F3": {"Vzz_1e21_V_per_m2": 13.3, "asymmetry": 0.63}}}, "ground_state": {"method": "r²SCAN+U", "program": "dft", "energy_above_hull_meV_per_atom": 0, "magnetic_order": "ferrimagnetic"}, "notes_on_the_results": {"notes": ["By Löwdin's projections, Cr's d orbitals hold 3.93 electrons, and dxy + dx²−y² − (dxz + dyz)/2 − dz² is −0.47, with z along the axis of Vzz. These counts move charge from anions to cations, so they compare only between sites with like neighbours, and to about 0.03 electron. A positive imbalance makes Vzz more positive, but uneven p orbitals, which aren't counted, often outweigh it.", "Where the asymmetry is near 1, Vzz's sign and axis say little.", "The remaining notes are on the crystal's structure and ground state.", "The crystal's relaxation began in space group R-3 with 8 atoms in the primitive cell, and didn't keep that symmetry.", "The electrons with a U may settle in several states, and this is the lowest that a search found in this cell.", "The crystal has moments on Ag, which has no U, and in our tests on such compounds the gap in r²SCAN+U was typically a third of HSE06's."]}, "run_times": {"this_property": ["r²SCAN+U single point with electric field gradients (32 atoms, 250 k-points, spin-polarised): 3.2 min on 16 vCPUs (AMD EPYC).", "r²SCAN+U single point (32 atoms, 250 k-points, spin-polarised): 4.1 min on 16 vCPUs (AMD EPYC).", "Together these used 1.9 vCPU-hours."]}}